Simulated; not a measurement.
{"formula": "C6H10Br2Cl2CuN8", "space_group": "P2_1/c", "property": "magnetic ground state among collinear orders", "method": {"name": "r²SCAN+rVV10", "program": "dft", "known_error": "On insulators without a U in our tests, it told rightly whether a magnet has a net moment or is an antiferromagnet in 124 of 135, missed measured ordered moments by 0.4 μB on average, and gave an order to 9 of 22 that really have none. Its competing phases and elements may have used any of our builds. Put on one zero, their energies agreed within 0.13 meV per atom in nine of ten, but about one magnetic run in fifty ended in another state."}, "notes": ["The moments are spins alone, and a site's is that within a sphere whose radius is about 0.4 of its atom's shortest bond.", "A label such as N1 counts that element's sites, in the structure's order.", "Without a U, the gap in r²SCAN+rVV10 of a compound with moments on an open d shell can be several times too narrow."], "caution": "Some of these results are doubtful; see the notes after them.", "structure": {"cell": {"a": 13.02, "b": 6.895, "c": 7.462, "beta": 92.05}, "sites": [["Cu", "2a", 0, 0, 0], ["C", "4e", 0.1481, 0.1738, 0.5217], ["C", "4e", 0.3086, 0.5313, 0.0265], ["C", "4e", 0.3676, 0.5767, 0.86], ["N", "4e", 0.1299, 0.1411, 0.9882], ["N", "4e", 0.2198, 0.0589, 0.9433], ["N", "4e", 0.2478, 0.1441, 0.4982], ["N", "4e", 0.2912, 0.1875, 0.9488], ["H", "4e", 0.0942, 0.065, 0.5629], ["H", "4e", 0.2547, 0.6468, 0.0567], ["H", "4e", 0.3167, 0.6261, 0.7505], ["H", "4e", 0.361, 0.5066, 0.1418], ["H", "4e", 0.4127, 0.047, 0.318], ["Br", "4e", 0.078, 0.7077, 0.7383], ["Cl", "4e", 0.4565, 0.7324, 0.4149]], "relaxed_in": "r²SCAN+rVV10", "starting_structure": "a measured one from the Crystallography Open Database"}, "values": {"magnetic_order": "ferromagnetic", "kind_of_order_is_decided_in_this_method": false, "net_moment_μB_per_formula_unit": 1.0, "magnetisation_T": 0.035, "site_moments_μB": {"Cu": 0.57, "N1": 0.04, "Br": 0.11}, "list_of_orders": [{"order": "spins opposed in none of the Cu–Cu pairs at 5.08 Å, none at 6.89 Å and all at 13.02 Å", "energy_meV_per_magnetic_atom": 0.0}, {"order": "parallel spins", "energy_meV_per_magnetic_atom": 0}, {"order": "spins opposed in half of the Cu–Cu pairs at 5.08 Å, all at 6.89 Å and all at 13.02 Å", "energy_meV_per_magnetic_atom": 4.7}, {"order": "spins opposed in half of the Cu–Cu pairs at 5.08 Å, all at 6.89 Å and none at 13.02 Å", "energy_meV_per_magnetic_atom": 4.9}, {"order": "spins opposed in all of the Cu–Cu pairs at 5.08 Å, none at 6.89 Å and all at 13.02 Å", "energy_meV_per_magnetic_atom": 11.7}]}, "ground_state": {"method": "r²SCAN+rVV10", "program": "dft", "energy_above_hull_meV_per_atom": 336}, "notes_on_the_results": {"notes": ["By their coarse meshes of k-points, the list's energies can be several meV off.", "The magnetic order is undecided, since the lowest states are too close to rank with confidence. One of them has opposed spins and no net moment, and the values are for another.", "This is the lowest state found from 11 collinear starts. The list's distances and energies, per Cu, are from rougher runs with fewer k-points, on the structure relaxed from parallel spins. With the full k-points, and relaxed only where that promised a gain, the best other state lies within 0.1 meV per Cu of it. The list leaves out further states, from +5.3 up."]}}